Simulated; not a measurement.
{"formula": "Ca4Al6WO16", "space_group": "I-43m", "property": "the elastic constants, and the bulk, shear and Young's moduli, in HSE06+D3", "method": {"name": "small strains in HSE06, starting from the crystal as relaxed in HSE06+D3", "program": "dft", "run_in": "HSE06+D3", "as_run": ["The DFT code strained the relaxed crystal in HSE06+D3. Its stresses are corrected for a coarse k-mesh by runs of r²SCAN+rVV10."], "in_general": "The crystal is relaxed in HSE06, with D3 dispersion if its ground state is in HSE06+D3 or has layers, chains or molecules, and strained slightly along each independent direction, in its magnetic order. Each cell's atoms are relaxed on a coarse k-mesh, and r²SCAN's change of stress on a fine one corrects for that, except in magnetic, correlated or nearly gapless insulators. The moduli are Hill's means at 0 K. The DFT code relaxes the crystal and each strained cell's atoms, and gives the stresses. Our own scripts combine them and fit the constants."}, "notes": ["The DFT code strained the relaxed crystal in HSE06+D3. Its stresses are corrected for a coarse k-mesh by runs of r²SCAN+rVV10."], "caution": "Some of these results are doubtful; see the notes after them.", "values": {"bulk_modulus_in_HSE06+D3_in_GPa": 91, "shear_modulus_in_HSE06+D3_in_GPa": 37, "Young's_modulus_in_HSE06+D3_in_GPa": 97}, "structure": {"cell": {"a": 9.299}, "sites": [["Ca", "8c", 0.2508, 0.2508, 0.2508], ["Al", "12d", 0.25, 0.5, 0], ["W", "2a", 0, 0, 0], ["O", "8c", 0.1096, 0.1096, 0.1096], ["O", "24g", 0.1534, 0.1534, 0.5449]], "relaxed_in": "HSE06+D3", "starting_structure": "a calculated one from the Materials Project"}, "notes_on_the_results": {"notes": ["Elastic constants in GPa (atoms relaxed under strains of about 1%): C₁₁ = 117, C₁₂ = 78.8, C₄₄ = 56.8.", "A polycrystal, by Hill's mean: bulk modulus 91.5 GPa, shear modulus 36.6 GPa, Young's modulus 96.9 GPa, Poisson's ratio 0.32.", "Held at HSE06+D3's lattice and not its own, and with its atoms relaxed, r²SCAN+rVV10 gives a bulk modulus of 92.8 GPa and a shear modulus of 35.5 GPa."], "on_the_method": {"caveats": ["D3's coefficients change steeply with this crystal's size, which may have given it a false cell, energy, modulus or magnetic order."]}}, "run_times": {"this_calculation": ["r²SCAN+rVV10 relaxation in a fixed cell for the elastic constants, 3 runs (27 atoms, 4×4×4 k-mesh): from 10 s (4 steps) to 42 s (6 steps) on 16 vCPUs, summing to 90 s.", "HSE06+D3 relaxation in a fixed cell for the elastic constants, 2 runs (27 atoms, 2×2×2 k-mesh, 4 steps): 29 to 39 s each on 16 vCPUs.", "r²SCAN+rVV10 single point for the elastic constants, 2 runs (27 atoms, 2×2×2 k-mesh): 8 s each on 4 vCPUs (AMD EPYC).", "r²SCAN+rVV10 single point for the elastic constants, 2 runs (27 atoms, 4×4×4 k-mesh): 14 to 23 s each on 16 vCPUs.", "Together these used 53 vCPU-minutes."]}}